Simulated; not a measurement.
{"formula": "LaYZnGa", "space_group": "F-43m", "property": "plasma frequency and Fermi velocity", "method": {"name": "r²SCAN", "program": "The DFT code and BoltzTraP2 26.3.1", "known_error": "In our tests on 28 metals, its plasma frequencies missed the measured ones by 13% in the median and were mostly too high, most of all in the magnets Fe and FeSn, at 1.7 and 2.6 times the measured."}, "notes": ["BoltzTraP2 interpolated the bands from 1140 irreducible k-points. The sums over the Fermi surface are at 300 K, without spin–orbit coupling. The plasma frequency is Drude's, unscreened. All electrons are taken to have one mean free path λ, which isn't calculated. Correlations that make electrons heavier are left out."], "structure": {"cell": {"a": 7.347}, "sites": [["La", "4a", 0, 0, 0], ["Y", "4b", 0.5, 0.5, 0.5], ["Zn", "4c", 0.25, 0.25, 0.25], ["Ga", "4d", 0.75, 0.75, 0.75]], "relaxed_in": "r²SCAN", "starting_structure": "a calculated one from the Alexandria database"}, "values": {"plasma_frequency_eV": 3.41, "rms_fermi_velocity_1e5_m_per_s": 3.83, "resistivity_times_mean_free_path_1e-16_ohm_m2": 18.3}, "ground_state": {"method": "r²SCAN", "program": "dft", "energy_above_hull_meV_per_atom": 48, "magnetic_order": "none"}, "notes_on_the_results": {"notes": ["On their own k-mesh, these sums have 0.75 states per eV and atom at the Fermi level."]}, "run_times": {"this_property": ["r²SCAN single point with band energies, 8 runs (4 atoms, 432 k-points): from 9 s (bands at 35 k-points) to 25 s (bands at 320 k-points) on 4 vCPUs (AMD EPYC), summing to 2.4 min.", "r²SCAN single point with band energies (4 atoms, 432 k-points, bands at 1,140 k-points): 15 s on 16 vCPUs (AMD EPYC).", "BoltzTraP2, band interpolation and Boltzmann transport, 5 runs (4 atoms): from 8 s (3 bands, 35 irreducible k-points) to 25 s (4 bands, 1,140 irreducible k-points) on 4 vCPUs (AMD EPYC), summing to 64 s.", "Together these used 18 vCPU-minutes."]}}